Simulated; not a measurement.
{"film": "amorphous In–Ga oxide (In:Ga = 2:1)", "defect": "one H in an oxygen vacancy", "method": "Plane-wave PAW DFT in VASP 6.6.1, with the potentials In_d, Ga_d_GW, Zn, O and H, at 450 eV, in a periodic amorphous cell of about 72 metal atoms, made self-consistent at the one k-point (¼, ¼, ¼). Each run begins with a rough one in PBEsol, which in a charged cell gives a BRMIX warning, as it starts from neutral atoms. Every run is a single point at a structure that r²SCAN relaxed in our DFT code, in a cell that a learned potential had quenched. A defect's structure is a minimum from a search about one site. It needn't be the lowest there, nor its charge the stable one. The cell has one defect for about 100 O, and a uniform background cancels any charge. Its O are matched to the perfect film's by the least movement, which also names any vacant site, and a distance from the defect is from the nearest of that site and its H. r²SCAN and LAK are meta-GGAs, and HSE06 is a screened hybrid. A quadrupole coupling, as NMR sees it, is C_Q = eQV_zz/h, where V_zz is the largest principal value in size of the electric field gradient at the nucleus, with the atoms at rest and no spin. η is that tensor's asymmetry, from 0 to 1, and near 1 the sign of C_Q means little. Q is 2.85783 for ²H, −25.58 for ¹⁷O, 772 for ¹¹⁵In, 107 for ⁷¹Ga and 122 for ⁶⁷Zn, in mb (Pyykkö, Mol. Phys. 116, 1328, 2018), the last good to 8%. The cores are frozen, so their polarisation is left out. The atoms described are any H, any hydroxyl's O, the nearest metal to any H on metal and, where electrons are trapped, the nearby metal or pair of metals whose spheres gain most s electrons in r²SCAN. Beside an H, those must also match the metals that hold the electrons in our DFT code. If that leaves no O or no metal, the most changed one is added, which is that within 4 Å whose 1s level the defect moves most, up or down. In, Ga and Zn count as bonded to O within 2.65, 2.35 and 2.5 Å, and to H within 2.45, 2.2 and 2.25, and H to O within 1.3.", "film's_making": "The film is modelled by 8 cubic, periodic and stoichiometric cells of 180 atoms, with no surface and no hydrogen of their own. A learned potential cooled each from a melt, at 10 K/ps from 1,900 to 700 K, at no pressure. r²SCAN relaxed the cells to zero pressure, though a cube keeps a shear stress of about 1 GPa, and aged them: it put a vacancy (neutral, and +2) or a proton at each O, or a hydride beside each metal atom, relaxed, undid that and relaxed again, and kept any form that was over 0.04 eV lower with no O–O or metal–metal bond. A wider search can still find lower ones. A sputtered or ALD film isn't made so, and its structure may differ.", "known_errors": "Against PySCF's r²SCAN with all electrons in 11 small molecules, the gradients at In, Ga and Zn were on average 10 to 12% too small with the usual potentials, and 2 to 4% with semicore ones, which free the next s and p shells. With either they were about 4% too small at O, and 3% too large at H. In four cells of amorphous InGaZnO₄, semicore potentials raised In's by 10%, Ga's by 9% and Zn's by 4%. No value here is corrected for that. In five defects' cells with the usual potentials, a cutoff of 600 eV or four k-points moved an element's in r²SCAN by under 1% on average. No larger cell was tried, and no second code has repeated a film.", "lab_check": "Against seven measured couplings of Zn, Ga and O in crystalline oxides and hydroxides, r²SCAN's median miss was 20%, which misses our bar of 15%, LAK's 20% and HSE06's 18%. r²SCAN's were 20 to 26% too small at three Ga, 43% at the one Zn, and up to 17% too large at three O. With semicore potentials, which we tried afterwards, its median miss was 18%. We found none at In or H, or in a film.", "series": "Quadrupole couplings: single H atoms in oxygen vacancies in amorphous In–Ga oxide (In:Ga = 2:1)", "cell": {"name": "cell 5, site 170", "atoms_with_no_defect": "In48 Ga24 O108", "side_Å": 13.2, "film's_density_g/cm³": 6.44}, "charge": "−1", "hydrogen_is": "H on metal", "metals_about_the_vacant_site_in_the_perfect_film": "InGa2", "atoms_within_4_Å_of_the_defect_or_described_below,_by_their_numbers_in_this_cell,_xyz_in_Å": "the vacant site: -0.15 -0.08 0.89; H 179: 0.00 0.00 0.00; Ga 70: -0.49 0.30 -1.46; In 9: 1.20 -0.91 1.36; Ga 68: -1.44 -0.71 2.14; O 91: 1.07 -0.22 -2.35; O 95: -2.75 0.38 1.10; O 163: -0.96 2.08 -1.33; O 109: -1.83 -2.24 0.98; O 119: -1.83 -0.87 -1.87; O 112: 2.13 2.10 -0.36; O 149: 3.04 -0.64 -0.11; O 81: -0.52 2.99 1.20; Ga 50: -1.87 -2.45 -0.81; In 21: -2.31 2.28 0.32; O 113: 2.70 0.15 2.46; O 103: 1.19 -3.05 0.54; O 129: -2.02 0.47 3.68; In 39: 2.87 0.85 -1.93; In 0: 0.56 3.52 -0.48; O 138: 0.75 0.03 4.52; O 139: -0.54 -3.27 -1.92; O 88: -2.23 -2.01 3.47; O 126: 1.96 -2.47 3.14; Ga 60: 2.06 1.23 3.84", "about_this_form": ["A wider search in r²SCAN has since found a lower form at this site and charge.", "In r²SCAN this form's highest filled level lies over the conduction edge or within 0.3 eV of it, so in a larger cell the band may take its electrons.", "Its H is bonded as at charge +1, and metals nearby trap the two further electrons. Except in Ga-rich films with no In, such forms nearly always lie over their site's form at +1 in HSE06, even with the Fermi level at the conduction edge."], "nuclei": [{"nucleus": "²H of atom 179", "is": "an H on metal", "neighbours_(and_how_many_O_each_metal_has)": "Ga at 1.57 Å (3 O), In at 2.03 Å (4 O); nearest O at 2.59 and 2.65 Å", "C_Q_MHz": {"r²SCAN": 0.09, "LAK": 0.094, "HSE06": 0.091}, "η": {"r²SCAN": 0.09, "LAK": 0.09, "HSE06": 0.09}}, {"nucleus": "¹⁷O of atom 138", "is": "the most changed O within 4 Å", "neighbours_(and_how_many_O_each_metal_has)": "Ga at 1.81 Å (4 O), Ga at 1.91 Å (5 O), In at 2.18 Å (7 O)", "from_the_defect_Å": 3.74, "in_the_perfect_film": "Ga at 1.82 Å (4 O), Ga at 1.92 Å (5 O), In at 2.14 Å (6 O)", "moved_from_there_Å": 0.28, "in_the_perfect_film_in_r²SCAN": {"C_Q_MHz": 4.21, "η": 0.91}, "C_Q_MHz": {"r²SCAN": 5.33, "LAK": 5.04, "HSE06": 5.56}, "η": {"r²SCAN": 0.8, "LAK": 0.82, "HSE06": 0.79}}, {"nucleus": "⁷¹Ga of atom 70", "is": "the nearest metal to an H on metal", "neighbours": "O at 1.82, 1.85 and 1.86 Å; H at 1.57 Å; nearest metal Ga at 3.14 Å", "from_the_defect_Å": 1.57, "in_the_perfect_film": "O at 1.82, 1.85, 1.87 and 1.94 Å; nearest metal Ga at 3.16 Å", "moved_from_there_Å": 0.49, "in_the_perfect_film_in_r²SCAN": {"C_Q_MHz": 14.0, "η": 0.38}, "C_Q_MHz": {"r²SCAN": 8.0, "LAK": 8.0, "HSE06": 8.2}, "η": {"r²SCAN": 0.42, "LAK": 0.41, "HSE06": 0.45}}, {"nucleus": "¹¹⁵In of atom 9", "is": "a metal with a share of the trapped electrons", "neighbours": "O at 2.14, 2.29, 2.37 and 2.49 Å; H at 2.03 Å; nearest metal Ga at 2.77 Å", "from_the_defect_Å": 1.65, "in_the_perfect_film": "O at 2.06, 2.09, 2.13, 2.15 and 2.42 Å; nearest metal Ga at 3.07 Å", "moved_from_there_Å": 0.55, "s_electrons_gained_in_r²SCAN": 0.13, "in_the_perfect_film_in_r²SCAN": {"C_Q_MHz": 260, "η": 0.46}, "C_Q_MHz": {"r²SCAN": -236, "LAK": -246, "HSE06": -258}, "η": {"r²SCAN": 0.77, "LAK": 0.77, "HSE06": 0.77}}, {"nucleus": "⁷¹Ga of atom 68", "is": "a metal with a share of the trapped electrons", "neighbours": "O at 1.96, 2.00, 2.02 and 2.02 Å; nearest metal In at 2.77 Å", "from_the_defect_Å": 1.91, "in_the_perfect_film": "O at 1.88, 1.89, 1.92, 1.97 and 2.10 Å; nearest metal Ga at 3.16 Å", "moved_from_there_Å": 0.3, "s_electrons_gained_in_r²SCAN": 0.1, "in_the_perfect_film_in_r²SCAN": {"C_Q_MHz": -16.4, "η": 0.63}, "C_Q_MHz": {"r²SCAN": 10.7, "LAK": 11.9, "HSE06": 11.4}, "η": {"r²SCAN": 0.28, "LAK": 0.28, "HSE06": 0.26}}], "other_atoms_within_4_Å": {"columns": "the atom (and its neighbours), its distance from the defect in Å, C_Q in MHz in the perfect film in r²SCAN, the same here in r²SCAN, LAK and HSE06, and η here in r²SCAN", "rows": ["O 91 (In2Ga) 2.59 4.45 5.11 4.89 5.32 0.20", "O 95 (In2Ga, was In3Ga) 2.65 4.54 5.07 4.78 5.23 0.22", "O 163 (In3Ga, was In2Ga) 2.65 3.33 2.81 2.77 2.85 0.52", "O 109 (InGa2) 2.73 -4.17 4.42 -4.19 4.58 0.96", "O 119 (InGa2) 2.76 5.57 5.36 5.04 5.56 0.55", "O 112 (In3) 3.01 5.44 5.75 5.36 6.01 0.31", "O 149 (In4) 3.11 -1.41 -0.94 -0.87 -1.00 0.57", "O 81 (In3) 3.11 5.62 4.50 4.08 4.78 0.10", "Ga 50 (4 O, was 5 O) 3.18 14.9 -18.8 -19.0 -19.7 0.94", "In 21 (5 O) 3.25 -149 -175 -173 -184 0.24", "O 113 (In2Ga) 3.27 4.69 4.64 4.32 4.80 0.50", "O 103 (In2Ga) 3.27 5.40 5.26 4.96 5.50 0.08", "O 129 (In2Ga2) 3.41 3.01 1.90 1.75 1.93 0.83", "In 39 (6 O) 3.56 84 146 146 152 0.62", "In 0 (6 O) 3.60 322 321 318 335 0.32", "O 139 (In3Ga) 3.83 -3.14 -2.93 -2.85 -2.96 0.34", "O 88 (In2Ga2) 3.83 1.57 0.95 0.89 1.05 0.68", "O 126 (In2Ga2) 3.90 2.43 3.81 3.63 3.96 0.46", "Ga 60 (5 O) 3.92 13.5 12.5 12.5 13.0 0.39"]}, "run_times": ["r²SCAN ground state, with core levels and field gradients, in VASP, 2 runs (180 atoms): 672 to 693 s each on 16 vCPUs (AMD EPYC).", "LAK ground state, with core levels and field gradients, in VASP (180 atoms): 1,011 s on 16 vCPUs (AMD EPYC).", "HSE06 ground state, with core levels and field gradients, in VASP (180 atoms): 3,469 s on 16 vCPUs (Intel Xeon)."]}